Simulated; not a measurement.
{"material": "amorphous Si₄₁H₃₈N₂₁ at 2.170 g/cm³", "family": "covalent amorphous films", "design": {"base": "Si", "second": "N", "second_percent": 21, "third": "H", "third_percent": 38, "fourth": null, "fourth_percent": 0, "packing": 93}, "nominal_atomic_percent": {"H": 38.0, "N": 21.0, "Si": 41.0}, "method": "One cell of this glass, which learned potentials quenched from the melt and DFT then relaxed. One cell's values scatter about the glass's. Springs hindered gas molecules from forming while it was hot, and where there is Si they also hinder any O from bonding to C or H. The density is an input. So fast a quench leaves far more dangling bonds than a real film has, and the composition may really crystallise or unmix. VASP then calculated the cells in r²SCAN+rVV10 at one k-point, without spin. A learned potential proposes how the ions follow a strain or a field, and directions in which it slides are pinned. That can leave one cell's modulus a fifth too high. The moduli are Voigt's averages, an upper bound. Neighbours are counted within 0.4 Å of the sum of their covalent radii but not across four-membered rings, and their means are over the atoms other than hydrogen. The mean bond length averages each kind of bond's median, and leaves out bonds to hydrogen. The formation energy is from the elements' crystals and molecules, with no correction. The electrons' responses are plain r²SCAN's. The spectrum is of independent electrons on a finer mesh, with the empty bands raised by HSE06's shift. The index is at 633 nm, from ε∞ in a finite field, with that spectrum's dispersion.", "check_against_measurements": {"summary": "Against measurements on deposited films, at their measured densities, this method's mean error, and its root-mean-square error in a change, were: Young's modulus 15% high and 31% (9 cases, and 4 with no value); index 31% high and 76% (10 cases, and 7 with no value); dielectric constant κ 4% low and 23% (13 cases, and 1 with no value). Over amorphous materials of all sorts, they were 1% high and 2% for 50 bond lengths, and 1% high and 13% for 53 coordination numbers. The index did no better than predicting no change. No formation energy or thermal conductivity was compared.", "properties": {"Young's modulus": {"bar": "missed, with an error in a change of 31%, against a bar of 22% and 143% for predicting no change", "least_change_taken_as_resolved": "37%"}, "dielectric constant κ": {"bar": "missed, with an error in a change of 23%, against a bar of 15% and 40% for predicting no change", "least_change_taken_as_resolved": "27%"}, "mean bond length": {"bar": "missed, with an error in a change of 2.7% among films, against a bar of 2% and 22% for predicting no change", "least_change_taken_as_resolved": "4%"}, "mean coordination number": {"bar": "missed, with an error in a change of 13% (15% among films), against a bar of 10% and 69% for predicting no change", "least_change_taken_as_resolved": "17%"}}, "failed": {"refractive index": "an error in a change of 76%, against a bar of 3.5% and 18% for predicting no change"}}, "atoms_in_the_cell": {"H": 53, "N": 29, "Si": 57}, "density_g_per_cm3": 2.17, "youngs_modulus_gpa": 90.1, "mean_coordination": 3.709, "mean_bond_length_angstrom": 1.964, "formation_energy_ev_per_atom": -0.296, "pressure_gpa": 3.167, "bulk_modulus_gpa": 66.888, "shear_modulus_gpa": 35.319, "failures": [], "structure_from_the_learned_potential": {"cubic_cell_side_angstrom": 11.639, "positions_angstrom": {"H": [[2.378, 6.944, 11.014], [1.268, 1.375, 1.169], [8.894, 2.2, 8.591], [6.318, 7.334, 0.553], [2.583, 10.13, 7.599], [2.852, 10.07, 3.838], [0.71, 7.787, 9.966], [6.349, 10.949, 5.996], [10.116, 10.294, 5.47], [10.89, 8.397, 7.909], [5.755, 1.785, 0.715], [8.005, 0.103, 9.453], [5.504, 5.419, 3.217], [6.123, 3.777, 6.896], [5.377, 8.314, 10.424], [1.439, 4.879, 3.24], [3.987, 7.41, 0.676], [8.495, 0.857, 0.03], [2.881, 9.156, 1.812], [4.974, 8.512, 3.623], [4.234, 4.264, 7.793], [5.158, 9.462, 1.09], [4.447, 4.285, 5.204], [4.715, 11.004, 4.742], [10.667, 6.018, 7.544], [5.836, 3.854, 1.531], [11.028, 8.14, 5.655], [7.627, 5.088, 10.183], [6.609, 1.768, 10.432], [9.67, 6.202, 5.452], [6.404, 4.677, 8.812], [3.567, 9.621, 5.951], [0.869, 7.273, 0.674], [4.037, 8.248, 5.2], [2.069, 6.667, 6.232], [7.042, 0.046, 1.462], [4.466, 2.276, 6.469], [9.699, 4.049, 4.649], [3.057, 8.091, 3.467], [6.341, 1.59, 7.439], [0.784, 8.193, 7.468], [7.872, 2.494, 1.229], [2.819, 2.431, 7.935], [4.306, 2.581, 9.8], [5.317, 5.791, 0.739], [4.282, 1.769, 2.607], [8.019, 3.491, 10.015], [2.39, 4.67, 6.591], [5.031, 0.664, 7.869], [4.854, 11.33, 2.45], [2.766, 6.046, 4.502], [5.666, 3.855, 11.01], [0.417, 5.123, 5.332]], "N": [[10.317, 8.551, 8.756], [3.741, 8.635, 6.085], [7.851, 8.83, 9.832], [0.847, 10.374, 9.601], [3.167, 7.83, 8.53], [9.898, 10.613, 10.652], [5.705, 10.902, 10.326], [6.02, 0.819, 8.007], [7.907, 4.599, 2.792], [1.652, 5.901, 8.724], [10.63, 11.307, 7.804], [8.694, 4.316, 7.031], [5.73, 9.23, 8.041], [6.912, 10.168, 3.472], [3.193, 0.306, 9.375], [8.304, 9.888, 7.293], [8.225, 7.043, 7.474], [8.204, 4.337, 10.54], [6.644, 8.361, 5.614], [7.992, 9.271, 0.944], [10.204, 7.982, 11.43], [3.193, 9.641, 10.966], [4.343, 5.72, 9.921], [10.842, 5.623, 9.937], [7.067, 5.561, 5.299], [3.645, 0.378, 0.493], [5.37, 6.597, 7.351], [7.499, 2.453, 5.252], [7.216, 7.37, 3.056]], "Si": [[9.464, 6.556, 0.838], [9.38, 5.883, 6.851], [4.019, 11.147, 10.685], [7.507, 7.618, 1.359], [9.783, 4.702, 11.04], [7.31, 3.987, 6.066], [9.538, 2.85, 7.398], [0.109, 3.021, 7.706], [2.998, 2.04, 9.35], [4.51, 8.097, 7.527], [6.419, 8.605, 3.941], [8.956, 1.52, 5.591], [5.666, 11.398, 3.672], [4.337, 2.805, 5.091], [8.575, 8.515, 8.284], [10.834, 10.377, 9.226], [0.094, 8.601, 0.726], [1.726, 10.853, 3.291], [8.903, 9.267, 11.139], [6.155, 9.327, 9.717], [7.832, 10.59, 2.074], [3.852, 8.867, 0.747], [10.699, 6.369, 2.78], [2.979, 3.662, 0.764], [2.046, 7.048, 3.676], [9.914, 0.43, 0.072], [10.973, 7.32, 9.983], [9.6, 4.448, 3.226], [6.699, 9.734, 6.691], [6.279, 2.01, 4.042], [11.561, 7.855, 4.297], [7.006, 3.234, 2.173], [6.624, 0.562, 9.585], [10.945, 2.884, 2.206], [1.219, 4.034, 5.967], [10.499, 1.275, 3.838], [10.907, 2.608, 11.51], [1.529, 3.491, 2.556], [0.827, 0.633, 4.918], [1.477, 10.04, 11.199], [11.502, 9.576, 2.79], [5.117, 5.249, 8.426], [1.156, 5.894, 1.814], [4.335, 1.815, 1.125], [2.918, 6.598, 9.706], [9.403, 11.013, 6.564], [9.993, 11.273, 2.333], [1.972, 11.123, 8.48], [1.456, 3.123, 10.752], [6.798, 6.855, 6.427], [6.899, 5.745, 3.585], [0.41, 0.68, 7.292], [2.128, 2.487, 4.538], [1.866, 7.185, 7.563], [4.697, 4.89, 11.406], [0.597, 4.695, 9.311], [2.022, 0.088, 1.114]]}}, "structure_relaxed_by_dft": {"cubic_cell_side_angstrom": 11.639, "positions_angstrom": {"H": [[2.412, 6.973, 11.033], [1.327, 1.445, 1.146], [8.871, 2.175, 8.608], [6.274, 7.378, 0.559], [2.645, 10.11, 7.661], [2.83, 10.093, 3.828], [0.713, 7.827, 10.004], [6.372, 10.971, 5.964], [10.103, 10.247, 5.407], [10.906, 8.377, 7.885], [5.758, 1.808, 0.727], [8.035, 0.175, 9.523], [5.488, 5.409, 3.222], [6.117, 3.779, 6.883], [5.366, 8.3, 10.406], [1.296, 4.882, 3.18], [3.967, 7.436, 0.736], [8.67, 0.862, 0.085], [3.028, 9.276, 1.91], [4.927, 8.424, 3.625], [4.251, 4.269, 7.761], [5.235, 9.475, 1.015], [4.44, 4.31, 5.244], [4.685, 10.978, 4.802], [10.682, 6.007, 7.527], [5.798, 3.827, 1.566], [10.972, 8.071, 5.673], [7.527, 4.979, 10.424], [6.504, 1.774, 10.475], [9.662, 6.166, 5.428], [6.43, 4.69, 8.812], [3.436, 9.592, 5.994], [0.907, 7.295, 0.619], [3.983, 8.265, 5.18], [2.084, 6.658, 6.213], [7.05, 0.086, 1.452], [4.436, 2.261, 6.485], [9.754, 4.037, 4.595], [2.943, 8.148, 3.464], [6.523, 1.46, 7.37], [0.822, 8.231, 7.436], [7.842, 2.456, 1.244], [2.81, 2.408, 7.941], [4.316, 2.614, 9.79], [5.355, 5.814, 0.74], [4.304, 1.768, 2.638], [8.048, 3.419, 10.096], [2.337, 4.681, 6.586], [5.082, 0.772, 7.824], [4.723, 11.302, 2.483], [2.717, 6.031, 4.433], [5.647, 3.853, 11.039], [0.344, 5.1, 5.307]], "N": [[10.339, 8.548, 8.733], [3.738, 8.632, 6.088], [7.852, 8.822, 9.821], [0.863, 10.395, 9.633], [3.191, 7.822, 8.521], [9.893, 10.586, 10.614], [5.707, 10.899, 10.316], [6.077, 0.805, 8.001], [7.888, 4.57, 2.792], [1.659, 5.928, 8.72], [10.691, 11.265, 7.756], [8.697, 4.3, 7.018], [5.749, 9.229, 8.025], [6.809, 10.154, 3.418], [3.194, 0.323, 9.415], [8.32, 9.891, 7.285], [8.243, 7.046, 7.446], [8.264, 4.301, 10.541], [6.645, 8.376, 5.599], [7.991, 9.294, 0.94], [10.196, 7.981, 11.427], [3.193, 9.65, 10.995], [4.345, 5.711, 9.912], [10.878, 5.623, 9.931], [7.074, 5.564, 5.289], [3.655, 0.401, 0.516], [5.391, 6.602, 7.348], [7.489, 2.426, 5.254], [7.208, 7.367, 3.042]], "Si": [[9.419, 6.577, 0.78], [9.388, 5.866, 6.837], [4.026, 11.155, 10.716], [7.483, 7.648, 1.341], [9.824, 4.712, 11.074], [7.309, 3.982, 6.051], [9.522, 2.826, 7.426], [0.1, 3.02, 7.706], [2.997, 2.06, 9.375], [4.524, 8.099, 7.517], [6.375, 8.588, 3.924], [8.977, 1.513, 5.588], [5.571, 11.38, 3.68], [4.327, 2.831, 5.116], [8.591, 8.511, 8.277], [10.856, 10.365, 9.214], [0.109, 8.621, 0.768], [1.692, 10.872, 3.301], [8.908, 9.267, 11.13], [6.155, 9.323, 9.709], [7.809, 10.609, 2.078], [3.892, 8.906, 0.778], [10.658, 6.381, 2.713], [2.99, 3.697, 0.796], [1.981, 7.048, 3.625], [10.087, 0.362, 0.098], [10.992, 7.317, 9.985], [9.602, 4.434, 3.171], [6.712, 9.756, 6.682], [6.244, 1.984, 4.054], [11.504, 7.808, 4.306], [6.98, 3.201, 2.185], [6.626, 0.582, 9.607], [10.917, 2.87, 2.098], [1.175, 4.032, 5.943], [10.515, 1.31, 3.829], [10.921, 2.6, 11.384], [1.508, 3.482, 2.544], [0.811, 0.65, 4.937], [1.474, 10.063, 11.238], [11.485, 9.559, 2.835], [5.129, 5.25, 8.421], [1.109, 5.915, 1.732], [4.341, 1.844, 1.148], [2.923, 6.613, 9.715], [9.446, 10.981, 6.526], [9.978, 11.24, 2.383], [2.0, 11.116, 8.51], [1.468, 3.16, 10.772], [6.813, 6.867, 6.412], [6.892, 5.736, 3.571], [0.452, 0.684, 7.298], [2.128, 2.501, 4.519], [1.884, 7.2, 7.542], [4.695, 4.917, 11.419], [0.613, 4.699, 9.288], [2.012, 0.123, 1.127]]}}, "run_times": ["melt and quenches on learned NEPs in LAMMPS, and an anneal on PET-MAD-S 1.6, 6 runs (135 to 139 atoms): 8,286 to 8,560 s each on 4 vCPUs (AMD EPYC).", "r²SCAN+rVV10 relaxation in VASP, 6 runs (135 to 139 atoms): 518 to 2,145 s each on 16 vCPUs (AMD EPYC, Intel Xeon).", "r²SCAN response to a field in VASP, 4 runs (135 to 139 atoms): 1,086 to 2,110 s each on 16 vCPUs (AMD EPYC).", "r²SCAN+rVV10 force constants in VASP, 4 runs (135 to 139 atoms): 619 to 937 s each on 16 vCPUs (AMD EPYC, Intel Xeon).", "r²SCAN+rVV10 elastic constants in VASP, 6 runs (135 to 139 atoms): 818 to 1,916 s each on 16 vCPUs (AMD EPYC, Intel Xeon).", "HSE06 levels in VASP, 4 runs (135 to 139 atoms): 133 to 153 s each on 16 vCPUs (AMD EPYC).", "r²SCAN optical spectrum in VASP, 4 runs (135 to 139 atoms): 412 to 726 s each on 16 vCPUs (AMD EPYC)."]}